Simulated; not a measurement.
{"formula": "Sr2NiV11O22", "space_group": "Pm", "property": "band gap", "method": {"name": "HSE06, without phonons or spin–orbit coupling", "program": "dft", "known_error": "In our tests on 44 magnetic insulators of 3d metals, HSE06 missed the measured gap, mostly an edge of absorption, by 0.7 eV on average, and was usually too wide."}, "notes": ["The least direct gap is taken within one spin.", "HSE06's band edges were sought on its k-mesh, at points where the ground state's bands lie at or near their edges, and where its own levels pointed to a narrower gap. So a place that symmetry doesn't fix is usually taken from those bands, and is only rough.", "HSE06 can hold up moments and open a false gap in a compound that is really a metal, as many with one d electron or a mixed valence are.", "Coordinates of k are in the reciprocal axes of the conventional cell.", "The remaining notes are on the crystal's structure and ground state.", "r²SCAN+U can choose the wrong magnetic order, or give one to a crystal that really has none.", "With a U, an order of the d orbitals can distort a crystal far more than it really does."], "caution": "The crystal's structure or ground state is in some doubt; see the notes after the results.", "structure": {"cell": {"a": 5.72, "b": 13.089, "c": 5.831, "beta": 119.18}, "sites": [["Sr", "1a", 0, 0, 0], ["Sr", "1b", 0.3117, 0.5, 0.6492], ["Ni", "1a", 0.3214, 0, 0.6603], ["V", "1b", 0.9793, 0.5, 0.9794], ["V", "2c", 0.148, 0.2513, 0.3162], ["V", "2c", 0.1509, 0.2494, 0.8178], ["V", "2c", 0.6458, 0.2514, 0.8145], ["V", "2c", 0.6492, 0.3946, 0.3217], ["V", "2c", 0.6554, 0.1002, 0.3152], ["O", "1a", 0.4943, 0, 0.4439], ["O", "1a", 0.5053, 0, 0.0309], ["O", "1a", 0.9401, 0, 0.4491], ["O", "1b", 0.3485, 0.5, 0.1705], ["O", "1b", 0.8058, 0.5, 0.1704], ["O", "1b", 0.8106, 0.5, 0.6359], ["O", "2c", 0.3045, 0.1705, 0.1429], ["O", "2c", 0.3075, 0.1658, 0.6562], ["O", "2c", 0.4639, 0.3328, 0.9627], ["O", "2c", 0.4722, 0.3337, 0.493], ["O", "2c", 0.8054, 0.1696, 0.1433], ["O", "2c", 0.822, 0.1671, 0.6652], ["O", "2c", 0.9841, 0.3417, 0.9777], ["O", "2c", 0.9935, 0.3315, 0.4941]], "relaxed_in": "r²SCAN+U (U = 2.4 eV on Ni and 1 eV on V)", "starting_structure": "a calculated one from the Materials Project"}, "values": {"band_gap_eV": 1.43, "gap_type": "indirect", "valence_top_at": "near k = (0.5, 0.5, −0.17)", "conduction_bottom_at": "Γ", "least_direct_gap_eV": 1.49, "least_direct_gap_at": "zone-boundary point k = (0.5, 0.5, 0)", "sizes_of_the_largest_moments_within_atomic_spheres_μB": {"Ni": 1.64, "V": 1.45}}, "ground_state": {"method": "r²SCAN+U", "program": "dft", "energy_above_hull_meV_per_atom": 29, "band_gap_eV": 0.36, "magnetic_order": "ferrimagnetic"}, "notes_on_the_results": {"notes": ["Both edges belong to the majority spin.", "The remaining notes are on the crystal's structure and ground state.", "The crystal's relaxation began in space group Amm2 with 36 atoms in the primitive cell, and didn't keep that symmetry.", "The lowest calculated mixture of competing phases rests on the fitted energy of Ni, with which that metal's compounds are usually off by 0.1 eV for each of its atoms, and seldom by over 0.3. Alloys and other metal-rich compounds of Ni are left out in r²SCAN+U, and one of them might lower the mixture."]}, "run_times": {"this_property": ["HSE06 single point with band energies (36 atoms, 24 k-points, bands at 5 k-points, spin-polarised): 6.3 min on 16 vCPUs (AMD EPYC)."]}}